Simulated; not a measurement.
{"formula": "Y4RuIr3", "space_group": "P4/mmm", "property": "magnetic ground state among collinear orders", "method": {"name": "r²SCAN", "program": "dft", "known_error": "On metals with no moment on V to Ni or in an f shell in our tests, it told rightly whether a magnet has a net moment or is an antiferromagnet in 4 of 7, gave moments to 7 of 18 that have no magnetic order, and made weak magnets' moments several times too large. Its competing phases and elements may have used any of our builds. Put on one zero, their energies agreed within 0.13 meV per atom in nine of ten, but about one magnetic run in fifty ended in another state."}, "notes": ["The values leave out spin–orbit coupling."], "caution": "Some of these results are doubtful; see the notes after them.", "values": {"magnetic_order": "none", "kind_of_order_is_decided_in_this_method": true, "net_moment_μB_per_formula_unit": 0.0, "list_of_orders": [{"order": "parallel spins (0.2 μB on Ir)", "energy_meV_per_magnetic_atom": 0}, {"order": "spins opposed in all of the Ir1–Ir1 pairs at 13.60 Å (0.2 μB on Ir)", "energy_meV_per_magnetic_atom": 0.1}, {"order": "no moments", "energy_meV_per_magnetic_atom": 2.0}]}, "structure": {"cell": {"a": 3.414, "c": 13.596}, "sites": [["Y", "2g", 0, 0, 0.1229], ["Y", "2g", 0, 0, 0.3741], ["Ru", "1c", 0.5, 0.5, 0], ["Ir", "1d", 0.5, 0.5, 0.5], ["Ir", "2h", 0.5, 0.5, 0.2496]], "relaxed_in": "r²SCAN", "starting_structure": "a calculated one from the Alexandria database"}, "ground_state": {"method": "r²SCAN", "program": "dft", "energy_above_hull_meV_per_atom": 33}, "notes_on_the_results": {"notes": ["By their coarse meshes of k-points, the list's energies can be several meV off.", "Another structure of this formula, one built by analogy with a form of LiY₄Ir₃, in space group I4/mmm, lies 12 meV per atom below the crystal.", "This is the lowest state found from seven collinear starts. The list's distances and energies, per magnetic atom, are from rougher runs with fewer k-points, on the structure relaxed from parallel spins. With the two compared states relaxed and with the full k-points, this state lies 0.8 meV per magnetic atom below parallel spins. The atoms that count as magnetic here are 1/3 of the Ir."]}}